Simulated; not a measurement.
{"formula": "BaCa2MgAu4", "space_group": "R-3m", "property": "electric field gradients and quadrupole couplings", "method": {"name": "r²SCAN", "program": "dft", "known_error": "These runs use's own PAW data, which differ from the ground state's."}, "notes": ["The gradients are for atoms at rest. Vzz is the tensor's principal value of largest size. A coupling is the size of eQVzz/h, for the isotope's tabulated quadrupole moment Q (Stone, IAEA, INDC(NDS)-0833, 2021). A site's number counts its element's sites in the structure's order.", "Spin–orbit coupling is left out, which can move the gradients at and beside Au. In our tests it moved some heavy elements' by next to nothing, and Bi's in Bi₂Se₃ by over half."], "caution": "Some of these results are doubtful; see the notes after them.", "values": {"sites": {"Ba": {"Vzz_1e21_V_per_m2": -2.96, "asymmetry": 0.0, "isotope": "137Ba", "quadrupole_coupling_size_MHz": 16.9, "highest_NQR_line_MHz": 8.43}, "Ca": {"Vzz_1e21_V_per_m2": 3.15, "asymmetry": 0.0, "isotope": "43Ca", "quadrupole_coupling_size_MHz": 3.1, "highest_NQR_line_MHz": 0.665}, "Mg": {"Vzz_1e21_V_per_m2": -0.41, "asymmetry": 0.0, "isotope": "25Mg", "quadrupole_coupling_size_MHz": 1.98, "highest_NQR_line_MHz": 0.594}, "Au1": {"Vzz_1e21_V_per_m2": 15.8, "asymmetry": 0.0, "Vzz_axis": "along c (towards a neighbouring Ca)", "isotope": "197Au", "quadrupole_coupling_size_MHz": 209, "highest_NQR_line_MHz": 104}, "Au2": {"Vzz_1e21_V_per_m2": -5.28, "asymmetry": 0.0, "Vzz_axis": "along c (towards a neighbouring Mg)", "isotope": "197Au", "quadrupole_coupling_size_MHz": 69.8, "highest_NQR_line_MHz": 34.9}}}, "structure": {"cell": {"a": 5.013, "c": 28.165}, "sites": [["Ba", "3a", 0, 0, 0], ["Ca", "6c", 0, 0, 0.2334], ["Mg", "3b", 0, 0, 0.5], ["Au", "6c", 0, 0, 0.1283], ["Au", "6c", 0, 0, 0.4023]], "relaxed_in": "r²SCAN", "starting_structure": "a calculated one from the Alexandria database"}, "ground_state": {"method": "r²SCAN", "program": "dft", "energy_above_hull_meV_per_atom": 75, "magnetic_order": "none"}, "notes_on_the_results": {"notes": ["By Löwdin's projections in the DFT code, Au1's d orbitals hold 9.74 electrons, and dxy + dx²−y² − (dxz + dyz)/2 − dz² is 0.00, with z along the axis of Vzz; Au2's d orbitals hold 9.74 electrons, and dxy + dx²−y² − (dxz + dyz)/2 − dz² is −0.02, with z along the axis of Vzz. These counts move charge from anions to cations, so they compare only between sites with like neighbours, and to about 0.03 electron. A positive imbalance makes Vzz more positive, but uneven p orbitals, which aren't counted, often outweigh it.", "The gradient at Au1 and Au2 is less sure than the known error says. Those of linear gold(I) were 11 to 38% too small, and those of square-planar gold(III) up to 1.9 mm/s off, most of all where the measured one is near zero.", "At Ba, Ca and Mg, a coarser mesh of k-points may change the gradient by up to a quarter, or by 0.04 × 10²¹ V/m² where it is small."]}, "run_times": {"this_property": ["r²SCAN single point with electric field gradients (8 atoms, 2,048 k-points): 1.8 min on 4 vCPUs (Intel Xeon).", "r²SCAN single point with electric field gradients on a coarser k-mesh as a check (8 atoms, 1,323 k-points): 55 s on 4 vCPUs (Intel Xeon).", "r²SCAN single point (8 atoms, 500 k-points): 20 s on 4 vCPUs (AMD EPYC).", "Together these used 12 vCPU-minutes."]}}